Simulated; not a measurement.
{"formula": "Co2O3", "space_group": "R-3c", "property": "band gap under pressure", "method": {"name": "r²SCAN+U (U = 2.3 eV on Co), from cells of slightly less and more volume with the shape and atoms relaxed, at 0 K", "program": "dft", "known_error": "In our tests of r²SCAN on nine mostly stiff crystals without moments, the gap's dE/d ln V was on average 1.0 eV from the measured one and its dE/dP 7 meV per GPa, though a soft crystal's error per GPa can be many times that."}, "notes": ["The remaining notes are on the crystal's structure and ground state.", "In a compound of low-spin Fe, Co or Ni without moments, the gap in r²SCAN+U can be too wide as well as too narrow."], "values": {"gap_slope_with_pressure_meV_per_GPa": 7.0, "gap_slope_with_log_volume_eV": -1.93, "least_direct_gap_slope_with_log_volume_eV": -1.78, "hydrostatic_bulk_modulus_GPa": 276}, "structure": {"cell": {"a": 4.767, "c": 12.938}, "sites": [["Co", "12c", 0, 0, 0.1528], ["O", "18e", 0.3028, 0, 0.25]], "relaxed_in": "r²SCAN+U (U = 2.3 eV on Co)", "starting_structure": "a calculated one from the Open Quantum Materials Database"}, "ground_state": {"method": "r²SCAN+U", "program": "dft", "energy_above_hull_meV_per_atom": 44, "band_gap_eV": 2.34, "magnetic_order": "none"}, "notes_on_the_results": {"notes": ["With 2% less and more volume (steps of 0.02 in ln V), and the shape and atoms relaxed, the pressure changes by +5.78 and −5.26 GPa, which is a bulk modulus of 276 GPa. Each 1% of volume changes a by 0.32% and c by 0.36%.", "The r²SCAN+U gap changes by +39 meV when squeezed and by −38 meV when stretched, so dE/d ln V is −1.93 eV and dE/dP is 7.0 meV per GPa.", "The least direct gap changes by +36 meV when squeezed and by −35 meV when stretched, so its dE/d ln V is −1.78 eV and its dE/dP is 6.5 meV per GPa."]}, "run_times": {"this_property": ["r²SCAN+U relaxation in a fixed cell, 5 runs (10 atoms, 448 k-points): from 5 s (1 step) to 11 s (4 steps) on 16 vCPUs (AMD EPYC), summing to 37 s.", "r²SCAN+U single point with band energies, 3 runs (10 atoms, 448 k-points, bands at 36 k-points): 7 to 8 s each on 4 vCPUs (AMD EPYC), summing to 23 s.", "Together these used 11 vCPU-minutes."]}}